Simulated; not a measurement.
{"formula": "PbEr2Se4", "space_group": "Pnma", "property": "band gap", "method": {"name": "HSE06, without phonons or spin–orbit coupling, but for the values that name the coupling", "program": "our DFT code", "known_error": "In our tests on 56 compounds of Tl, Pb or Bi, HSE06 without spin–orbit coupling missed the measured gap by 0.5 eV on average, and was usually too wide."}, "notes": ["Real 4f levels can lie within the gap, and absorb light below it.", "In our tests on 16 gaps under 4 eV, HSE06 with the coupling was 0.2 eV narrower than measured on average, and it can be 1 eV narrower in an ionic crystal.", "The remaining notes are on the crystal's structure and ground state.", "Er is calculated as trivalent, with its 4f electrons held in the core, so their moment and levels are left out. Its PAW file is pslibrary's, regenerated with an added f projector that was set by agreement with VASP.", "The ground state's values with spin–orbit coupling are our DFT code's without it, plus the changes that VASP finds in r²SCAN, since our DFT code can't add it with our PAW files that hold 4f electrons in the core."], "caution": "The crystal's structure or ground state is in some doubt; see the notes after the results.", "structure": {"cell": {"a": 12.437, "b": 4.065, "c": 14.839}, "sites": [["Pb", "4c", 0.2216, 0.25, 0.1682], ["Er", "4c", 0.0588, 0.25, 0.3921], ["Er", "4c", 0.0826, 0.25, 0.9019], ["Se", "4c", 0.0917, 0.25, 0.5775], ["Se", "4c", 0.2936, 0.25, 0.8306], ["Se", "4c", 0.3707, 0.25, 0.5285], ["Se", "4c", 0.4812, 0.25, 0.2867]], "relaxed_in": "r²SCAN+rVV10", "starting_structure": "a calculated one from the Materials Project"}, "values": {"band_gap_eV": 2.64, "gap_type": "direct", "valence_top_at": "Γ", "conduction_bottom_at": "Γ", "least_direct_gap_eV": 2.64, "band_gap_with_spin_orbit_eV": 2.21, "least_direct_gap_with_spin_orbit_eV": 2.4}, "ground_state": {"method": "r²SCAN+rVV10", "program": "our DFT code", "energy_above_hull_meV_per_atom": 8, "band_gap_eV": 2.22, "band_gap_with_spin_orbit_eV": 1.79, "magnetic_order_without_4f_moments": "none"}, "notes_on_the_results": {"notes": ["The gap with spin–orbit coupling is HSE06's, less the 0.43 eV that the coupling takes from the gap in VASP's r²SCAN on this structure. That is only an estimate, and may be too wide, since VASP's band edges weren't searched for. The least direct gap with it is estimated in the same way. The coupling can't be added in our DFT code, since our PAW files with 4f electrons in the core are only scalar-relativistic.", "The remaining notes are on the crystal's structure and ground state.", "Learned potentials relaxed some other structures of this formula and put them higher, and DFT didn't calculate them, so one may still be lower.", "The ground state's band edges weren't searched for again with spin–orbit coupling, so its gap with that may be too wide."]}, "run_times": {"this_property": ["Our DFT code, HSE06 single point with band energies (28 atoms, 12 k-points, bands at 5 k-points): 8.0 min on 32 vCPUs (AMD EPYC)."]}}